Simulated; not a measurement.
{"formula": "CaAu2Si2", "space_group": "P4/nmm", "property": "Mössbauer parameters", "of": {"nucleus": "197Au"}, "method": {"name": "r²SCAN", "program": "dft", "known_error": "Those of linear gold(I) were 11 to 38% too small, and those of square-planar gold(III) up to 1.9 mm/s off, most of all where the measured one is near zero."}, "notes": ["Spin–orbit coupling is left out, which can move the gradients at and beside Au. In our tests it moved some heavy elements' by next to nothing, and Bi's in Bi₂Se₃ by over half.", "The line was fitted to shifts from −1.47 to +2.45 mm/s, so one outside that range may be further off."], "caution": "The crystal's structure or ground state is in some doubt; see the notes after the results.", "values": {"sites": {"Au1": {"isomer_shift_mm_per_s": null, "quadrupole_splitting_mm_per_s": -1.0, "Vzz_1e21_V_per_m2": -9.44, "asymmetry": 0, "Vzz_axis": "along c"}, "Au2": {"isomer_shift_mm_per_s": null, "quadrupole_splitting_mm_per_s": -1.02, "Vzz_1e21_V_per_m2": -9.66, "asymmetry": 0, "Vzz_axis": "along c (towards a neighbouring Si)"}}}, "structure": {"origin_choice": 2, "cell": {"a": 4.26, "c": 10.46}, "sites": [["Ca", "2c", 0.25, 0.25, 0.2462], ["Au", "2a", 0.75, 0.25, 0], ["Au", "2c", 0.25, 0.25, 0.6324], ["Si", "2b", 0.75, 0.25, 0.5], ["Si", "2c", 0.25, 0.25, 0.865]], "relaxed_in": "r²SCAN", "starting_structure": "a calculated one from the Alexandria database"}, "ground_state": {"method": "r²SCAN", "program": "dft", "energy_above_hull_meV_per_atom": 42, "magnetic_order": "none"}, "notes_on_the_results": {"notes": ["The parameters are for atoms at rest. Velocities are for the γ ray of 77.3 keV. The splitting has the sign of eQVzz, for the ground level's tabulated quadrupole moment Q of +547 mb (Stone, IAEA, INDC(NDS)-0833, 2021). A site's number counts its element's sites in the structure's order.", "At Au1 the isomer shift comes out as +2.63 mm/s.", "At Au2 the isomer shift comes out as +4.41 mm/s.", "By Löwdin's projections in the DFT code, Au1's d orbitals hold 9.58 electrons, and dxy + dx²−y² − (dxz + dyz)/2 − dz² is +0.02, with z along the axis of Vzz; Au2's d orbitals hold 9.49 electrons, and dxy + dx²−y² − (dxz + dyz)/2 − dz² is 0.00, with z along the axis of Vzz. These counts move charge from anions to cations, so they compare only between sites with like neighbours, and to about 0.03 electron. A positive imbalance makes Vzz more positive, but uneven p orbitals, which aren't counted, often outweigh it.", "The isomer shift is against a source in Pt, from the density at the nucleus by a straight line that is fitted to the measured shifts of 12 sites. It misses those by nearly a fifth of their range, so the shift isn't given as a value.", "The remaining notes are on the crystal's structure and ground state.", "The crystal lies 42 meV per atom above another structure of this formula, one from the Materials Project in space group I4/mmm."]}, "run_times": {"this_property": ["r²SCAN single point with electric field gradients (10 atoms, 2,250 k-points): 2.4 min on 4 vCPUs (Intel Xeon).", "r²SCAN single point with electric field gradients on a coarser k-mesh as a check (10 atoms, 968 k-points): 22 s on 4 vCPUs (Intel Xeon).", "r²SCAN single point (10 atoms, 486 k-points): 14 s on 4 vCPUs (AMD EPYC).", "Together these used 12 vCPU-minutes."]}}